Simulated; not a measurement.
{"formula": "RbMgRuBr6", "space_group": "P312", "property": "effective masses", "method": {"name": "r²SCAN+rVV10 without spin–orbit coupling or phonons, as the bare bands' conductivity masses, averaged over each edge's carriers at 300 K", "program": "The DFT code and BoltzTraP2 26.3.1"}, "notes": ["A carrier's mass is the harmonic mean over directions.", "The distance to the next band is the least at one k-point, among the states within 0.1 eV of the edge.", "The masses are averaged over magnetic domains.", "A density-of-states mass is that of one band with both spins which would hold as many carriers.", "The moments are held in their order, which a real crystal may have lost at 300 K. Another order, even of nearly the same energy, can halve or double a heavy mass.", "The remaining notes are on the crystal's structure and ground state.", "Without a U, the gap in r²SCAN+rVV10 of a compound with moments on an open d shell can be several times too narrow.", "r²SCAN+rVV10 can choose the wrong magnetic order, or give one to a crystal that really has none."], "caution": "Some of these results are doubtful; see the notes after them.", "values": {"electron_mass_mₑ": 4.3, "electron_masses_by_direction_mₑ": {"in the ab plane": 3.0, "along c": 42}, "electron_density_of_states_mass_mₑ": 2.8, "effective_density_of_conduction_states_at_300_K_per_cm3": 1.2e+20, "conduction_bottom_at": "M", "distance_to_the_next_conduction_band_of_its_spin_eV": 1.33, "distance_to_the_conduction_bottom_of_the_other_spin_eV": 1.2, "hole_mass_mₑ": 7.9, "hole_masses_by_direction_mₑ": {"in the ab plane": 7.3, "along c": 9.2}, "hole_density_of_states_mass_mₑ": 6.7, "effective_density_of_valence_states_at_300_K_per_cm3": 4.4e+20, "valence_top_at": "L", "distance_to_the_next_valence_band_of_its_spin_eV": 0.02, "distance_to_the_valence_top_of_the_other_spin_eV": 0.27}, "structure": {"cell": {"a": 6.657, "c": 7.618}, "sites": [["Rb", "1a", 0, 0, 0], ["Mg", "1d", "1/3", "2/3", 0.5], ["Ru", "1f", "2/3", "1/3", 0.5], ["Br", "6l", 0.3731, 0.0152, 0.3063]], "relaxed_in": "r²SCAN+rVV10", "starting_structure": "a calculated one from the Alexandria database"}, "ground_state": {"method": "r²SCAN+rVV10", "program": "dft", "energy_above_hull_meV_per_atom": 57, "magnetic_order": "ferromagnetic", "kind_of_order_is_decided_in_this_method": false}, "notes_on_the_results": {"notes": ["The valence band comes within 0.02 eV of its top at M too.", "The gap of these bands, 0.50 eV, is well under HSE06's, 1.88, so their edges may be other states than the real ones, or have other shapes.", "The remaining notes are on the crystal's structure and ground state.", "The magnetic order is undecided, since the lowest states are too close to rank with confidence.", "A distortion to a lower symmetry strains the crystal by up to 0.3% and shifts atoms by up to 0.02 Å, which is averaged out in the structure that is given.", "The ground state leaves out spin–orbit coupling, which is strong on Ru, and can change or remove the moments, and with them the order and any gap."], "on_the_method": {"known_error": "We have no test on magnets or on bands as narrow as its electrons' and holes', whose masses depend strongly on the functional, and whose real carriers often hop as small polarons."}}, "run_times": {"this_property": ["r²SCAN+rVV10 single point with band energies, 5 runs (9 atoms, 144 k-points, spin-polarised): from 33 s (bands at 172 k-points) to 1.8 min (bands at 320 k-points) on 16 vCPUs (Intel Xeon), summing to 6.0 min.", "BoltzTraP2, band interpolation and Boltzmann transport (9 atoms, 5 bands, 480 irreducible k-points): 4 s on 4 vCPUs (AMD EPYC).", "Together these used 97 vCPU-minutes."]}}